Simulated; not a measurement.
{"formula": "Mg5Rh2", "space_group": "Ibam", "property": "electric field gradients and quadrupole couplings", "method": {"name": "r²SCAN", "program": "dft", "known_error": "In our tests on 74 crystals, 83 quadrupole couplings of various elements lay typically 10% from the measured ones, and within 25% four times in five, though small ones can be far off."}, "notes": ["The gradients are for atoms at rest. Vzz is the tensor's principal value of largest size. A coupling is the size of eQVzz/h, for the isotope's tabulated quadrupole moment Q (Stone, IAEA, INDC(NDS)-0833, 2021). A site's number counts its element's sites in the structure's order."], "caution": "Some of these results are doubtful; see the notes after them.", "values": {"sites": {"Mg1": {"Vzz_1e21_V_per_m2": -0.49, "asymmetry": 0.36, "Vzz_axis": "along a", "isotope": "25Mg", "quadrupole_coupling_size_MHz": 2.34, "highest_NQR_line_MHz": 0.685}, "Mg2": {"Vzz_1e21_V_per_m2": 0.88, "asymmetry": 0.12, "Vzz_axis": "at 87° to its shortest bond (to Rh)", "isotope": "25Mg", "quadrupole_coupling_size_MHz": 4.24, "highest_NQR_line_MHz": 1.27}, "Mg3": {"Vzz_1e21_V_per_m2": 1.24, "asymmetry": 0.74, "Vzz_axis": "towards a neighbouring Mg", "isotope": "25Mg", "quadrupole_coupling_size_MHz": 5.95, "highest_NQR_line_MHz": 1.64}, "Rh": {"Vzz_1e21_V_per_m2": 1.55, "asymmetry": 0.0}}}, "structure": {"cell": {"a": 6.698, "b": 12.934, "c": 5.722}, "sites": [["Mg", "4a", 0, 0, 0.25], ["Mg", "8g", 0, 0.232, 0.25], ["Mg", "8j", 0.1541, 0.4177, 0], ["Rh", "8j", 0.2352, 0.6243, 0]], "relaxed_in": "r²SCAN", "starting_structure": "a calculated one from the Alexandria database"}, "ground_state": {"method": "r²SCAN", "program": "dft", "energy_above_hull_meV_per_atom": 49, "magnetic_order": "none"}, "notes_on_the_results": {"notes": ["At Rh, a coarser mesh of k-points may change the gradient by up to a quarter, or by 0.04 × 10²¹ V/m² where it is small.", "The remaining notes are on the crystal's structure and ground state.", "Another structure of this formula, a measured one (COD 1523603) in space group P6_3/mmc, lies 39 meV per atom below the crystal."]}, "run_times": {"this_property": ["r²SCAN single point with electric field gradients, 2 runs (14 atoms): 7 s (360 k-points) and 23 s (768 k-points) on 16 vCPUs (Intel Xeon)."]}}